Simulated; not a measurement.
{"material": "amorphous La₀.₇Ca₀.₃O₁.₃₅ on GaN", "family": "amorphous insulators on GaN and silicon carbide", "design": {"channel": "GaN", "host": "La", "guest": "Ca", "share": 0.3, "nitrogen": 0}, "what": "one cell of amorphous La₀.₇Ca₀.₃O₁.₃₅", "formula": "Ca12La28O54", "method": "Quenched from the melt with the learned potential PET-MAD, which also gave the vibrations, and relaxed with its cell in r²SCAN (our DFT code). The gap with vibrations is from one snapshot, so its difference from the gap at rest is noisy. A gap is at Γ. It passes over one filled level for every 20 anions, and up to as many empty ones that are spread over fewer than ten atoms. The optical permittivity is from r²SCAN in VASP.", "check_against_measurements": {"summary": "Barriers for holes were compared with 18 photoemission values from three groups, mostly of simple oxides on GaN. A change of insulator within one group's values was 0.63 eV off, against 1.03 eV for predicting no change, but among the metal oxides alone it was hardly better than predicting no change. Barriers for electrons failed the same check (1.6 eV off, no better than no change), and oxynitrides, the interface's own dipole and the other properties are unchecked.", "properties": {"barrier for holes": {"bar": "missed, with an error in a change of 0.63 eV, where 0.5 was allowed and predicting no change gives 1.03", "least_change_taken_as_resolved": "0.65 eV"}}, "failed": {"barrier for electrons": "an error in a change of 1.63 eV, against a bar of 0.50 and 1.60 for predicting no change"}}, "known_limit": "Against 12 measured cases on GaN and SiC, ten of this method's conduction edges were within about 0.8 eV, as often high as low. MgO's was about 3 eV too low, and that of an oxide of Al and Ti 1.5 eV too high. So a change in the barrier for electrons between insulators was no better than predicting none.", "caveats": ["By our own rule, a cell is partly crystallised if its cations' strongest Bragg peak is over half a perfect crystal's. Glassy ones have 0.15 to 0.4 of it, and some lie between.", "The hybrid's gaps of these glasses can miss those of real films by about 2 eV either way. Silica's is 9.9 eV against a measured 8.9 (Afanas'ev and Stesmans, 2000), and MgO's barriers on GaN are 2.3 eV for holes and 0.1 for electrons, against a measured 1.2 and 2.8 (Supardan and colleagues, 2019)."], "quench_ps": 14.1, "partly_crystallised": false, "density_g_cm3": 4.814, "optical_permittivity_zz": 3.699, "gap_ev": {"r2scan": 2.941, "hse06": 3.887, "dielectric_dependent_pbe0": 4.785, "dielectric_dependent_pbe0_with_vibrations": 4.699}, "cations": {"Ca": {"anions_around": 5.0, "median_bond_angstrom": 2.325}, "La": {"anions_around": 5.679, "median_bond_angstrom": 2.422}}, "largest_force_left_ev_angstrom": 0.046, "structure_from_learned_potential": {"lattice_angstrom": [[12.15, 0.0, 0.0], [0.0, 12.15, 0.0], [0.0, 0.0, 12.15]], "sites_fractional": [["O", 0.4361, 0.3328, 0.9981], ["La", 0.091, 0.3724, 0.2499], ["La", 0.245, 0.4044, 0.6626], ["La", 0.3502, 0.0914, 0.6715], ["O", 0.5486, 0.8078, 0.9522], ["Ca", 0.6957, 0.0529, 0.9763], ["La", 0.4297, 0.6349, 0.9515], ["La", 0.4655, 0.6161, 0.6256], ["O", 0.2313, 0.2935, 0.1423], ["La", 0.725, 0.8959, 0.2721], ["O", 0.766, 0.4906, 0.1213], ["O", 0.0637, 0.9936, 0.9672], ["La", 0.8808, 0.3184, 0.0379], ["Ca", 0.389, 0.1361, 0.9572], ["La", 0.2435, 0.375, 0.9466], ["O", 0.567, 0.4541, 0.6652], ["O", 0.9622, 0.0158, 0.4439], ["O", 0.7592, 0.9006, 0.0675], ["O", 0.9072, 0.7974, 0.568], ["La", 0.4492, 0.9046, 0.1158], ["La", 0.3801, 0.396, 0.1946], ["O", 0.4016, 0.7327, 0.7717], ["O", 0.874, 0.6896, 0.0189], ["La", 0.0447, 0.1157, 0.826], ["O", 0.5246, 0.989, 0.2861], ["O", 0.1689, 0.7746, 0.3855], ["O", 0.3662, 0.4524, 0.5247], ["La", 0.0515, 0.1492, 0.5405], ["O", 0.3192, 0.7777, 0.0214], ["O", 0.3882, 0.6903, 0.4661], ["Ca", 0.8366, 0.9685, 0.5701], ["O", 0.9119, 0.5747, 0.7861], ["O", 0.3876, 0.9942, 0.8264], ["O", 0.379, 0.7792, 0.2499], ["O", 0.7363, 0.2117, 0.0974], ["La", 0.2132, 0.6051, 0.4447], ["La", 0.6214, 0.407, 0.0405], ["O", 0.9063, 0.1182, 0.6602], ["O", 0.5349, 0.0752, 0.0536], ["O", 0.0728, 0.337, 0.6051], ["O", 0.0044, 0.5159, 0.3637], ["La", 0.5028, 0.643, 0.3025], ["La", 0.0085, 0.7045, 0.6916], ["O", 0.6089, 0.5716, 0.4501], ["O", 0.5155, 0.3212, 0.3024], ["La", 0.5364, 0.8757, 0.7805], ["Ca", 0.1542, 0.1232, 0.0865], ["La", 0.9521, 0.8672, 0.0588], ["O", 0.362, 0.5029, 0.8003], ["O", 0.0051, 0.461, 0.1048], ["La", 0.9009, 0.123, 0.2849], ["Ca", 0.4901, 0.3684, 0.8086], ["La", 0.5498, 0.3735, 0.4941], ["O", 0.9203, 0.257, 0.8647], ["Ca", 0.5747, 0.0369, 0.4672], ["O", 0.6908, 0.8892, 0.4786], ["La", 0.7368, 0.7117, 0.5076], ["Ca", 0.9948, 0.8418, 0.3771], ["O", 0.9985, 0.2204, 0.1463], ["O", 0.677, 0.3419, 0.8605], ["La", 0.5872, 0.1586, 0.2183], ["O", 0.723, 0.092, 0.3349], ["Ca", 0.3422, 0.8607, 0.4135], ["La", 0.6909, 0.709, 0.0343], ["La", 0.7194, 0.5211, 0.7587], ["Ca", 0.9366, 0.4007, 0.4926], ["Ca", 0.9701, 0.3948, 0.7499], ["La", 0.0311, 0.5943, 0.9622], ["O", 0.1879, 0.1954, 0.9201], ["O", 0.6176, 0.7539, 0.205], ["O", 0.9939, 0.2624, 0.3857], ["O", 0.1629, 0.072, 0.675], ["Ca", 0.2385, 0.6397, 0.8013], ["O", 0.8329, 0.7399, 0.3338], ["O", 0.4195, 0.9732, 0.5462], ["La", 0.2293, 0.6901, 0.1667], ["O", 0.0981, 0.7527, 0.8534], ["O", 0.3491, 0.2683, 0.7508], ["O", 0.487, 0.5454, 0.1285], ["O", 0.2534, 0.516, 0.2739], ["Ca", 0.2358, 0.9053, 0.9206], ["O", 0.5993, 0.2025, 0.5714], ["O", 0.3004, 0.0141, 0.0636], ["O", 0.929, 0.9438, 0.2279], ["O", 0.6109, 0.5595, 0.9206], ["La", 0.7364, 0.2115, 0.7159], ["O", 0.6726, 0.0355, 0.7904], ["O", 0.2369, 0.564, 0.0094], ["La", 0.8982, 0.5991, 0.2202], ["O", 0.8157, 0.3894, 0.638], ["O", 0.0453, 0.7165, 0.1485], ["O", 0.6414, 0.6952, 0.6788], ["O", 0.1641, 0.6076, 0.6325], ["O", 0.123, 0.4639, 0.8288]]}, "structure_after_r2scan": {"lattice_angstrom": [[12.558, 0.273, 0.745], [0.273, 12.005, -0.237], [0.745, -0.237, 12.03]], "sites_fractional": [["O", 0.4309, 0.3308, 0.9733], ["La", 0.0695, 0.3762, 0.2444], ["La", 0.2418, 0.4197, 0.6358], ["La", 0.3322, 0.1026, 0.7044], ["O", 0.5488, 0.823, 0.9485], ["Ca", 0.6807, 0.0408, 0.9592], ["La", 0.4379, 0.6451, 0.9427], ["La", 0.4568, 0.6298, 0.6415], ["O", 0.2256, 0.2945, 0.1211], ["La", 0.726, 0.8948, 0.2642], ["O", 0.7339, 0.4477, 0.1257], ["O", 0.083, 0.9877, 0.9677], ["La", 0.8641, 0.2987, 0.0604], ["Ca", 0.3913, 0.1397, 0.9885], ["La", 0.2504, 0.3725, 0.9253], ["O", 0.5805, 0.4765, 0.6407], ["O", 0.9626, 0.9994, 0.4513], ["O", 0.7688, 0.9097, 0.0463], ["O", 0.8822, 0.7695, 0.5993], ["La", 0.4413, 0.8993, 0.13], ["La", 0.3604, 0.3924, 0.1923], ["O", 0.3735, 0.7583, 0.7943], ["O", 0.8639, 0.6784, 0.0623], ["La", 0.0498, 0.1068, 0.831], ["O", 0.5308, 0.9832, 0.3124], ["O", 0.1439, 0.7467, 0.3745], ["O", 0.394, 0.477, 0.5092], ["La", 0.0588, 0.1306, 0.5391], ["O", 0.3252, 0.777, 0.0417], ["O", 0.4405, 0.7151, 0.4753], ["Ca", 0.8379, 0.9538, 0.6034], ["O", 0.898, 0.5707, 0.7954], ["O", 0.4012, 0.0136, 0.8442], ["O", 0.3757, 0.7707, 0.2763], ["O", 0.7024, 0.2077, 0.0565], ["La", 0.2625, 0.6429, 0.4427], ["La", 0.6041, 0.3987, 0.0198], ["O", 0.9205, 0.1092, 0.6755], ["O", 0.525, 0.0653, 0.0706], ["O", 0.0856, 0.3338, 0.6016], ["O", 0.9362, 0.4886, 0.3541], ["La", 0.5188, 0.6352, 0.2849], ["La", 0.0063, 0.6885, 0.6987], ["O", 0.655, 0.5589, 0.3915], ["O", 0.5025, 0.3233, 0.286], ["La", 0.5405, 0.8932, 0.7596], ["Ca", 0.1496, 0.125, 0.079], ["La", 0.9608, 0.8626, 0.0472], ["O", 0.372, 0.5166, 0.7961], ["O", 0.9724, 0.4509, 0.1124], ["La", 0.9045, 0.1143, 0.3115], ["Ca", 0.4921, 0.3643, 0.7654], ["La", 0.569, 0.3918, 0.4667], ["O", 0.9394, 0.2636, 0.8834], ["Ca", 0.6005, 0.0593, 0.4892], ["O", 0.7035, 0.9031, 0.4946], ["La", 0.7319, 0.7172, 0.5095], ["Ca", 0.9852, 0.8226, 0.3467], ["O", 0.9887, 0.2098, 0.1597], ["O", 0.6597, 0.3487, 0.8297], ["La", 0.5888, 0.1559, 0.2179], ["O", 0.721, 0.1044, 0.3264], ["Ca", 0.4189, 0.8893, 0.4306], ["La", 0.7054, 0.7296, 0.9993], ["La", 0.7188, 0.5235, 0.7469], ["Ca", 0.9497, 0.3943, 0.5028], ["Ca", 0.9762, 0.392, 0.7616], ["La", 0.0228, 0.585, 0.9858], ["O", 0.2056, 0.1789, 0.8959], ["O", 0.6251, 0.7499, 0.1838], ["O", 0.0102, 0.2473, 0.3942], ["O", 0.1655, 0.059, 0.6665], ["Ca", 0.2276, 0.6434, 0.8193], ["O", 0.8202, 0.7461, 0.3327], ["O", 0.4554, 0.9865, 0.5885], ["La", 0.22, 0.6845, 0.1779], ["O", 0.0628, 0.7424, 0.8645], ["O", 0.3415, 0.2926, 0.721], ["O", 0.4567, 0.5419, 0.1261], ["O", 0.2309, 0.5061, 0.2927], ["Ca", 0.2663, 0.9053, 0.9311], ["O", 0.6168, 0.2312, 0.5752], ["O", 0.2972, 0.0148, 0.0856], ["O", 0.9134, 0.9416, 0.2251], ["O", 0.6198, 0.5702, 0.9217], ["La", 0.7444, 0.2152, 0.7046], ["O", 0.6876, 0.0227, 0.7636], ["O", 0.2158, 0.5589, 0.0114], ["La", 0.8253, 0.5686, 0.2361], ["O", 0.8328, 0.3788, 0.6507], ["O", 0.0556, 0.7349, 0.1405], ["O", 0.6192, 0.7098, 0.6858], ["O", 0.1912, 0.6221, 0.6301], ["O", 0.1289, 0.4699, 0.8141]]}, "run_times": ["r²SCAN and HSE06 on the channel's crystal in our DFT code (4 atoms): 11 s on 16 vCPUs (Intel Xeon).", "melt, quench and vibrations of the glass with PET-MAD, 6 runs (94 atoms): 1,163 to 2,725 s each on 4 vCPUs (AMD EPYC, Intel Xeon).", "r²SCAN relaxation of the glass in our DFT code, 6 runs (94 atoms): 136 to 873 s each on 16 vCPUs (AMD EPYC, Intel Xeon).", "levels of the glass in our DFT code, once with HSE06 and twice with dielectric-dependent PBE0, 6 runs (94 atoms): 455 to 808 s each on 16 vCPUs (AMD EPYC, Intel Xeon).", "melt and quench of the insulator on the channel with PET-MAD, 10 runs (278 atoms): 1,250 to 2,015 s each on 16 vCPUs (AMD EPYC).", "r²SCAN relaxation of the stack in our DFT code, 10 runs (368 atoms): 431 to 1,624 s each on 16 vCPUs (AMD EPYC, Intel Xeon)."]}